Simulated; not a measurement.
{"formula": "La6As2N", "space_group": "P2_1/c", "property": "relaxed structure and formation energy", "method": {"name": "r²SCAN+rVV10", "program": "dft", "known_error": "On compounds with a large volume per atom in our tests, it missed measured formation enthalpies by 0.06 eV per atom and volumes by 1.7% on average. Its competing phases and elements may have used any of our builds. Put on one zero, their energies agreed within 0.13 meV per atom in nine of ten, but about one magnetic run in fifty ended in another state."}, "notes": ["A learned potential took the relaxation's first steps, and DFT finished it. No distortion of lower symmetry was looked for, except any that an order of spins or orbitals brings, so the crystal may be unstable against one.", "The states at the Fermi level are averaged over about 0.1 eV.", "A label such as La1 counts that element's sites, in the structure's order.", "The formation energy is relative to double hcp La, grey As and N₂ molecules."], "caution": "Some of these results are doubtful; see the notes after them.", "structure": {"cell": {"a": 6.647, "b": 7.841, "c": 11.73, "beta": 122.76}, "sites": [["La", "4e", 0.109, 0.0295, 0.2435], ["La", "4e", 0.1896, 0.706, 0.0528], ["La", "4e", 0.3861, 0.1708, 0.0466], ["As", "4e", 0.3217, 0.1166, 0.7488], ["N", "2a", 0, 0, 0]], "relaxed_in": "r²SCAN+rVV10", "before_relaxation": {"source": "a calculated one from the Alexandria database", "space_group": "P2_1/c", "cell": {"a": 6.628, "b": 7.914, "c": 11.681, "beta": 122.87}, "sites": [["La", "4e", 0.1099, 0.0343, 0.2439], ["La", "4e", 0.1891, 0.7135, 0.054], ["La", "4e", 0.386, 0.173, 0.0447], ["As", "4e", 0.3187, 0.113, 0.7473], ["N", "2a", 0, 0, 0]]}}, "values": {"formation_energy_eV_per_atom": -1.142, "cohesive_energy_eV_per_atom": 5.18, "band_gap_eV": 0.0, "states_at_fermi_level_per_eV_per_atom": 0.61, "unenhanced_sommerfeld_coefficient_mJ_per_K2_per_mol_of_atoms": 1.43, "density_g_per_cm3": 6.44, "volume_Å3_per_atom": 28.56, "magnetic_order": "antiferromagnetic", "kind_of_order_is_decided_in_this_method": true, "net_moment_μB_per_formula_unit": 0.0, "dimensions_of_bonding": 3, "is_polar": false, "nearest_neighbours_Å": {"La–N": 2.54, "La–As": 3.09}, "neighbours": {"La1": "1 N at 2.55 Å, 3 As (1 at 3.10, 1 at 3.13 and 1 at 3.91 Å) and 12 La at 3.57 to 4.21 Å", "La2": "1 N at 2.54 Å, 3 As (1 at 3.12, 1 at 3.21 and 1 at 3.40 Å) and 10 La at 3.48 to 4.16 Å", "La3": "1 N at 2.68 Å, 3 As (1 at 3.09, 1 at 3.11 and 1 at 3.31 Å) and 9 La at 3.48 to 4.04 Å", "As": "9 La (8 at 3.09 to 3.40 and 1 at 3.91 Å)", "N": "6 La (2 at 2.54, 2 at 2.55 and 2 at 2.68 Å) [NLa₆ octahedron, angles 84 to 96°]"}, "energy_above_hull_meV_per_atom": null}, "notes_on_the_results": {"notes": ["The energy above the hull has no value, since the competing phases weren't searched for spins that no one atom holds, which could lower them too. Nor were the elements, so the formation energy may be too low.", "Through its 3 As and 1 N, La1 shares a face with 1 La, edges with 4 La, and corners with 18 La (La–As/N–La 69 to 180°). Through its 3 As and 1 N, La2 shares edges with 7 La, and corners with 15 La (La–As/N–La 71 to 180°). Through its 3 As and 1 N, La3 shares a face with 1 La, edges with 5 La, and corners with 16 La (La–As/N–La 69 to 180°).", "The spin density's absolute value adds up to 3.65 μB per formula unit, and the moments within atomic spheres, without their signs, to 0.62. Before it's relaxed, this state lies 13.8 meV per atom below the one without spin. Another pattern of the spins is too close in energy to rank, so the pattern is in doubt, and with it the bands near the Fermi level. DFT often gives a metal weak moments that the real one lacks, so this one's may not be real.", "The lowest ferrimagnetic state lies 2.4 meV per atom above this one, with the full k-points and before either is relaxed.", "In its magnetic order, a distortion shifts atoms by up to 0.02 Å, which is averaged out in the structure that is given."]}, "run_times": {"relaxation_and_ground_state": ["The learned potential PET-MAD, first guess at the structure, which DFT may not use (18 atoms): 14 s on 4 vCPUs (AMD EPYC).", "r²SCAN+rVV10 single point, 5 runs (18 atoms): from 22 s (180 k-points) to 56 s (96 k-points, spin-polarised, light settings) on 16 vCPUs, summing to 3.1 min.", "r²SCAN+rVV10 relaxation, 3 runs (18 atoms): from 60 s (180 k-points, 8 steps) to 92 s (72 k-points, spin-polarised, 6 steps) on 16 vCPUs, summing to 3.6 min.", "r²SCAN+rVV10 single point, 22 runs: from 55 s (18 atoms, 32 k-points, light settings) to 13 min (36 atoms, 16 k-points, spin-polarised, light settings) on 4 vCPUs (Intel Xeon), summing to 1.9 h.", "r²SCAN+rVV10 single point, 2 runs (36 atoms, 96 k-points, spin-polarised): 5.6 to 11 min each on 16 vCPUs (Intel Xeon).", "r²SCAN+rVV10 single point (18 atoms, 192 k-points, spin-polarised): 33 min on 4 vCPUs (Intel Xeon).", "r²SCAN+rVV10 relaxation, 2 runs (36 atoms, 36 k-points, spin-polarised): 15 min (5 steps) and 22 min (7 steps) on 16 vCPUs (Intel Xeon).", "r²SCAN+rVV10 relaxation, with its SCF unconverged (36 atoms, 96 k-points, spin-polarised): 27 min on 16 vCPUs (Intel Xeon).", "r²SCAN+rVV10 relaxation (36 atoms, 96 k-points, spin-polarised, 2 steps): 36 min on 32 vCPUs (Intel Xeon).", "r²SCAN+rVV10 single point with band energies (36 atoms, 96 k-points, bands at 89 k-points, spin-polarised): 15 min on 16 vCPUs (Intel Xeon).", "Together these used 57 vCPU-hours."]}}